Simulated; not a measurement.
{"formula": "RbGa3", "space_group": "I-4m2", "property": "relaxed structure and formation energy", "method": {"name": "r²SCAN", "program": "dft", "known_error": "On alloys and other crystals with few anions or none in our tests, it missed measured formation enthalpies by 0.05 eV per atom and volumes by 1.5% on average. Its competing phases and elements may have used one too. Put on one zero, their energies agreed within 0.13 meV per atom in nine of ten, but about one magnetic run in fifty ended in another state."}, "notes": ["A learned potential took the relaxation's first steps, and DFT finished it. No distortion of lower symmetry was looked for, except any that an order of spins or orbitals brings, so the crystal may be unstable against one.", "The hull is built from a list of measured and predicted phases of these elements, in the same method. Most of those were relaxed by a learned potential and then loosely by DFT, which in a few left the potential's cell as it was.", "A label such as Rb1 counts that element's sites, in the structure's order.", "The formation energy is relative to bcc Rb and α-Ga."], "caution": "Some of these results are doubtful; see the notes after them.", "structure": {"cell": {"a": 6.296, "c": 14.94}, "sites": [["Rb", "2a", 0, 0, 0], ["Rb", "4f", 0, 0.5, 0.1278], ["Ga", "2b", 0, 0, 0.5], ["Ga", "8i", 0.2071, 0, 0.2236], ["Ga", "8i", 0.3068, 0, 0.3911]], "relaxed_in": "r²SCAN", "before_relaxation": {"source": "a calculated one from the Materials Project", "space_group": "I-4m2", "cell": {"a": 6.315, "c": 14.92}, "sites": [["Rb", "2a", 0, 0, 0], ["Rb", "4f", 0, 0.5, 0.1281], ["Ga", "2b", 0, 0, 0.5], ["Ga", "8i", 0.2079, 0, 0.2227], ["Ga", "8i", 0.3063, 0, 0.3908]]}}, "values": {"formation_energy_eV_per_atom": -0.226, "energy_above_hull_meV_per_atom": 0, "cohesive_energy_eV_per_atom": 2.54, "band_gap_eV": 0.43, "gap_is_direct": false, "least_direct_gap_eV": 0.6, "density_g_per_cm3": 4.96, "volume_Å3_per_atom": 24.68, "magnetic_order": "none", "dimensions_of_bonding": 3, "is_polar": false, "nearest_neighbours_Å": {"Ga–Ga": 2.43, "Rb–Ga": 3.59, "Rb–Rb": 3.65}, "neighbours": {"Rb1": "12 Ga (4 at 3.59 and 8 at 3.75 Å) and 4 Rb at 3.68 Å", "Rb2": "3 Rb (1 at 3.65 and 2 at 3.68 Å) and 16 Ga at 3.68 to 4.07 Å", "Ga1": "4 Ga at 2.53 Å and 4 Rb at 3.68 Å", "Ga2": "6 Ga at 2.58 to 2.80 Å and 5 Rb (1 at 3.59, 2 at 3.70 and 2 at 4.07 Å) [2 more Ga at 3.69 to 3.95 Å]", "Ga3": "5 Ga at 2.43 to 2.80 Å and 5 Rb (2 at 3.70, 1 at 3.74 and 2 at 3.75 Å)"}, "lowest_mixture_of_other_formulas": [{"formula": "RbGa7", "space_group": "R-3m", "share_of_atoms": 0.545, "formation_energy_eV_per_atom": -0.15, "structure_is_from": "the Materials Project"}, {"formula": "Rb2Ga3", "space_group": "I4/mmm", "share_of_atoms": 0.455, "formation_energy_eV_per_atom": -0.209, "structure_is_by_analogy": true}], "energy_above_that_mixture_meV_per_atom": -49}, "notes_on_the_results": {"notes": ["With a gap as narrow as this crystal's, r²SCAN can put the wrong valley lowest, as it does in Ge.", "Learned potentials relaxed some other structures of this formula and put them higher, and DFT didn't calculate them. The nearest is in space group P6_3/mmc, and is estimated to lie about 150 meV per atom higher.", "The relaxed crystal is itself among the listed phases, one from the Materials Project, and the Materials Project or the COD lists a sample in its space group.", "No moments survive from a start with parallel spins.", "The band gap is indirect, from a point near k = (0.38, 0.38, 0) to the zone-boundary point k = (0.5, 0.5, 0). At their nearest, the two edges' k-points lie 0.17 Å⁻¹ apart. The least direct gap lies at a point near k = (0.41, 0.41, 0). Here k is in the reciprocal axes of the conventional cell.", "In r²SCAN, a gap as narrow as this crystal's is often half the real one, or less."]}, "run_times": {"relaxation_and_ground_state": ["r²SCAN single point, 2 runs (12 atoms): 17 s (147 k-points) and 19 s (32 k-points, spin-polarised) on 4 vCPUs (AMD EPYC).", "r²SCAN relaxation (12 atoms, 75 k-points, 5 steps): 35 s on 4 vCPUs (AMD EPYC).", "r²SCAN single point with band energies, 2 runs (12 atoms, 75 k-points): 13 s (bands at 80 k-points) and 15 s (bands at 63 k-points) on 16 vCPUs (AMD EPYC).", "r²SCAN single point with band energies (12 atoms, 75 k-points, bands at 41 k-points): 23 s on 4 vCPUs (AMD EPYC).", "Together these used 14 vCPU-minutes."]}}